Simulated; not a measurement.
{"formula": "CsNaZrCl6", "space_group": "P-31c", "property": "effective masses", "method": {"name": "r²SCAN+rVV10 without spin–orbit coupling or phonons, as the bare bands' conductivity masses, averaged over each edge's carriers at 300 K", "program": "The DFT code and BoltzTraP2 26.3.1"}, "notes": ["A carrier's mass is the harmonic mean over directions.", "The distance to the next band is the least at one k-point, among the states within 0.1 eV of the edge.", "The remaining notes are on the crystal's structure and ground state.", "The gap of a halide in r²SCAN+rVV10 is typically 25 to 35% too narrow, by our tests."], "caution": "Some of these results are doubtful; see the notes after them.", "values": {"electron_mass_mₑ": 15, "electron_masses_by_direction_mₑ": {"in the ab plane": 13, "along c": 19}, "electron_density_of_states_mass_mₑ": 13, "effective_density_of_conduction_states_at_300_K_per_cm3": 1.2e+21, "conduction_bottom_at": "Γ", "distance_to_the_next_conduction_band_eV": 0.0, "hole_mass_mₑ": 25, "hole_masses_by_direction_mₑ": {"in the ab plane": 24, "along c": 26}, "hole_density_of_states_mass_mₑ": 23, "effective_density_of_valence_states_at_300_K_per_cm3": 2.7e+21, "valence_top_at": "M", "distance_to_the_next_valence_band_eV": 0.0}, "structure": {"cell": {"a": 6.884, "c": 14.897}, "sites": [["Cs", "2b", 0, 0, 0], ["Na", "2c", "1/3", "2/3", 0.25], ["Zr", "2d", "2/3", "1/3", 0.25], ["Cl", "12i", 0.0301, 0.3864, 0.653]], "relaxed_in": "r²SCAN+rVV10", "starting_structure": "a calculated one from the Alexandria database"}, "ground_state": {"method": "r²SCAN+rVV10", "program": "dft", "energy_above_hull_meV_per_atom": 49, "magnetic_order": "none"}, "notes_on_the_results": {"notes": ["The conduction band comes within 0.02 eV of its bottom at M too.", "The interpolation failed our checks on a uniform k-mesh of 108 points, so these masses are from one of 294, with any finer points near the band edges."], "on_the_method": {"known_error": "We have no test on bands as narrow as its electrons' and holes', whose masses depend strongly on the functional, and whose real carriers often hop as small polarons."}}, "run_times": {"this_property": ["r²SCAN+rVV10 single point with band energies, 9 runs (18 atoms, 32 k-points): from 10 s (bands at 17 k-points) to 60 s (bands at 320 k-points) on 16 vCPUs (Intel Xeon), summing to 5.2 min.", "r²SCAN+rVV10 single point with band energies (18 atoms, 32 k-points, bands at 3 k-points): 18 s on 4 vCPUs (Intel Xeon).", "BoltzTraP2, band interpolation and Boltzmann transport, 2 runs (18 atoms, 19 bands): 7 s (49 irreducible k-points) and 9 s (361 irreducible k-points) on 4 vCPUs (Intel Xeon).", "Together these used 85 vCPU-minutes."]}}